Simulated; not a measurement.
{"formula": "Cs2HgSe2", "space_group": "Pbam", "property": "an insulator's band gap by Slater's half-occupation idea, a semilocal stand-in for GW", "method": {"name": "the DFT-1/2 method, starting from the crystal as relaxed in r²SCAN+rVV10", "program": "VASP 6.6.1; Quantum ESPRESSO 7.5 for the free atoms' tabulated potentials", "run_in": "PBEsol-1/2", "in_general": "Ferreira, Marques and Teles's method (2008) adds to PBEsol the change in an atom's potential on losing half an electron, cut off to give the widest gap. It is self-consistent, without spin–orbit coupling. Against Tran and Blaha's measured gaps (2017), ours average 0.3 eV too wide for 32 semiconductors (at worst 1.0), and too narrow for five wide-gap oxides (0.5), seven wide-gap halides (1.0), and copper(I) oxide and halides (0.9). Quantum ESPRESSO's atomic code gives that change in the potential, and VASP the levels. Our own scripts trim the change, add it to the PAW data, choose the shells and radii, and find the band edges.", "caveats": ["Its base functional and its rule for d shells were kept here partly because the alternatives overshot measured gaps further, and this crystal may have been among those compared."]}, "values": {"band_gap_in_PBEsol-1/2_in_eV": 2.78, "excess_of_the_least_direct_gap_over_the_band_gap_in_PBEsol-1/2_in_eV": 0.05}, "structure": {"cell": {"a": 8.221, "b": 10.265, "c": 4.734}, "sites": [["Cs", "4g", 0.1057, 0.3314, 0], ["Hg", "2b", 0, 0, 0.5], ["Se", "4h", 0.2282, 0.5933, 0.5]], "relaxed_in": "r²SCAN+rVV10", "starting_structure": "a measured one from the Crystallography Open Database"}, "notes_on_the_results": {"notes": ["Band gap in PBEsol-1/2, by VASP, on the structure that r²SCAN+rVV10 gave: 2.78 eV, indirect, from a point near k = (0.4, 0, 0.06) to Γ. The least direct gap is 2.83 eV, at Γ. Here k is in the reciprocal axes of the conventional cell.", "In plain PBEsol, the valence top's projection on the atoms' orbitals is 87% Se p. Half an electron was taken from Se 4p.", "The radius was scanned on a coarser k-mesh, where plain PBEsol gives a gap of 1.88 eV. With Se 4p's potential cut off at 1.94, 2.27 and 2.66 Å, the gap is 2.72, 2.78 and 2.71 eV, so 2.26 Å was taken, at the peak of a curve through those.", "With the correction, the projection is 86% Se p at the valence top, and 41% Se p, 17% Hg s, 15% Hg d, 13% Se s and 11% Cs s at the conduction bottom.", "Band gap in r²SCAN+rVV10 itself, by our DFT code in the ground state: 2.26 eV, indirect, from a point near k = (0.35, 0, 0) to Γ."]}, "run_times": {"this_calculation": ["VASP, PBEsol-1/2 ground state and band-edge search, with the coarser runs that choose the correction (10 atoms, 45 k-points): 5.0 min on 16 vCPUs (AMD EPYC)."]}}